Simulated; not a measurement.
{"formula": "Ca2Pd2Cu", "space_group": "C2/c", "property": "optical response and colour of a metal", "method": {"name": "r²SCAN", "program": "dft", "known_error": "In our tests on 21 metals, its reflectance near 633 nm missed the measured one by 4 percentage points in the median, but by 19 to 28 in copper, TiN and AuAl₂, and in an earlier test by 38 in VN."}, "notes": ["The spectrum is that of independent particles, without local fields or spin–orbit coupling. The free electrons' damping isn't calculated, but taken as 0.1 eV. The transitions between bands are smeared by 0.1 eV, and their lifetimes, which would smooth peaks and dips, are left out.", "A reflectance is a flat surface's at normal incidence, and the colour is that of its mirror reflection in daylight. They and ε are means over polarisations. The film is free-standing and has that mean ε, and the sunlight is AM1.5G. The sphere is far smaller than the wavelength, and a value for a range is a mean over photon energy.", "r²SCAN puts the filled d bands of Cu too high, so any transitions from them begin too low, in a true metal by some tenths of an eV.", "The lowest plasmon is taken as the first energy at which ε₁ rises through zero with an ε₂ under 2, or under 5 if that zero is sharp. The strongest peak of energy loss can lie far higher."], "caution": "The crystal's structure or ground state is in some doubt; see the notes after the results.", "structure": {"cell": {"a": 9.725, "b": 5.53, "c": 7.854, "beta": 104.16}, "sites": [["Ca", "8f", 0.1506, 0.1356, 0.152], ["Pd", "8f", 0.1269, 0.3704, 0.5015], ["Cu", "4e", 0, 0.6484, 0.25]], "relaxed_in": "r²SCAN", "starting_structure": "a calculated one from the Alexandria database"}, "values": {"unscreened_plasma_energy_of_free_electrons_eV": 3.98, "least_unscreened_plasma_energy_over_polarisations_eV": 3.68, "polarisation_of_plasmon_and_onset": "in the direction in which the crystal conducts best", "lowest_plasmon_eV": 7.86, "interband_onset_eV": null, "reflectance_percent": {"450 nm": 48, "550 nm": 48, "633 nm": 54, "650 nm": 55}, "permittivity_at_633_nm": {"ε1": -4.2, "ε2": 12}, "interband_ε2": {"0.5 eV": 57, "0.75 eV": 39, "1 eV": 24, "1.25 eV": 18, "1.5 eV": 16, "2 eV": 12, "3 eV": 7.9, "5 eV": 5.1}, "plasmonic_quality_−ε1/ε2_at_633_nm": 0.34, "colour_CIELAB": {"L*": 75, "a*": 4, "b*": 2, "C*": 5}, "sunlight_absorbed_by_an_opaque_piece_percent": 43, "daylight_through_a_10_nm_film_percent": 38, "width_of_hyperbolic_range_eV": 0.0, "absorption_of_a_small_sphere_in_water_um2_per_um3": {"400 to 700 nm": 25, "700 to 1350 nm": 7.6}, "mean_interband_ε2_from_800_to_2500_nm": 28}, "ground_state": {"method": "r²SCAN", "program": "dft", "energy_above_hull_meV_per_atom": 13, "magnetic_order": "none"}, "notes_on_the_results": {"notes": ["The free electrons' plasma energy is 3.98 eV (4.3 at 24° from a, 3.9 along b and 3.7 at 38° from c). The plasmon is given for light polarised in the direction in which the crystal conducts best. With the transitions between bands, the lowest plasmon lies at 7.86 eV, where that polarisation's ε₁ rises through zero and ε₂, with the free electrons' part, is 1.4.", "For light polarised in the direction in which the crystal conducts best, the ε₂ of the transitions between bands is already over 1 at 0.3 eV, the lowest energy that is looked at, so no onset is given. A clear window, in which it stays under 1 just above the plasmon, is looked for only where the plasmon lies under 5 eV.", "At 633 nm, by axis, ε is −7.3 + 12i at 8° from c, −3.0 + 14i nearly perpendicular to the bc plane and −2.4 + 11i along b. Depending on the polarisation, the reflectance runs from 49 to 60%, a contrast of 11 points.", "The absorption of a small sphere of it in water has no strong, clear peak between 0.5 and 5 eV, but rises to 101 μm² per μm³ by 5 eV. The sphere's plasmon needs ε₁ near −3.5 and a small ε₂.", "From 2.97 eV to 4.69 eV, ε₁ is negative for one polarisation and positive for another, and that is the widest of several such stretches. But to count as hyperbolic it has to be larger in size than ε₂ in both, and no such range is 0.05 eV wide. Within that stretch it comes nearest at 4.44 eV, where ε is −2.4 + 4.7i at 38° from c and 1.6 + 6.9i along b.", "The remaining notes are on the crystal's structure and ground state.", "The crystal lies 13 meV per atom above another structure of this formula, one built by analogy with a form of Ca₂Pd₂Ag, in space group Immm."]}, "run_times": {"this_property": ["r²SCAN single point with independent-particle optics (10 atoms, 300 k-points, 150-point k-mesh for the optics, 175 bands, k·p interpolation between the k-points): 1.9 min on 16 vCPUs (Intel Xeon)."]}}